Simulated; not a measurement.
{"formula": "MnNiPdPt", "space_group": "Pmmm", "property": "magnetic ground state among collinear orders", "method": {"name": "r²SCAN", "program": "dft", "known_error": "On metals of V to Ni other than oxides and halides in our tests, it told rightly whether a magnet has a net moment or is an antiferromagnet in 82 of 96, made strong magnets' net moments 14% too large on average, and gave moments to 13 of 22 that have no magnetic order. Its competing phases and elements may have used any of our builds. Put on one zero, their energies agreed within 0.13 meV per atom in nine of ten, but about one magnetic run in fifty ended in another state."}, "notes": ["The moments are spins alone, and a site's is that within a sphere whose radius is about 0.4 of its atom's shortest bond.", "The values with spin–orbit coupling rest on a further run, with no atom moved and the spins started along c. All the others leave it out.", "Moments that are too large can reverse the polarisation's sign, as they do in iron.", "In our tests r²SCAN made most magnetic metals' net moments too large, a few by over half. A weak moment can be several times too large, and even a large one may not be real."], "caution": "Some of these results are doubtful; see the notes after them.", "structure": {"cell": {"a": 3.669, "b": 3.879, "c": 3.871}, "sites": [["Mn", "1a", 0, 0, 0], ["Ni", "1g", 0, 0.5, 0.5], ["Pd", "1d", 0.5, 0, 0.5], ["Pt", "1f", 0.5, 0.5, 0]], "relaxed_in": "r²SCAN", "starting_structure": "a calculated one from the Open Quantum Materials Database"}, "values": {"magnetic_order": "ferromagnetic", "kind_of_order_is_decided_in_this_method": true, "net_moment_μB_per_formula_unit": 5.4, "magnetisation_T": 1.14, "site_moments_μB": {"Mn": 3.97, "Ni": 0.86, "Pd": 0.32, "Pt": 0.33}, "spin_polarisation_at_fermi_level_percent": -33, "with_spin_orbit": {"sizes_of_spin_moments_μB": {"Mn": 3.96, "Ni": 0.86, "Pd": 0.32, "Pt": 0.32}, "net_spin_moment_μB_per_formula_unit": 5.36}, "without_it_on_the_same_k_points": {"sizes_of_spin_moments_μB": {"Mn": 3.97, "Ni": 0.87, "Pd": 0.33, "Pt": 0.34}, "net_spin_moment_μB_per_formula_unit": 5.41}, "list_of_orders": [{"order": "parallel spins", "energy_meV_per_magnetic_atom": 0}, {"order": "spins opposed in none of the Mn–Mn pairs at 3.67 Å and 1/4 at 3.87 Å", "energy_meV_per_magnetic_atom": 32}, {"order": "spins opposed in none of the Mn–Mn pairs at 3.67 Å and half at 3.87 Å", "energy_meV_per_magnetic_atom": 46}, {"order": "spins opposed in none of the Mn–Mn pairs at 3.67 Å and all at 3.87 Å", "energy_meV_per_magnetic_atom": 52}, {"order": "spins opposed in all of the Mn–Mn pairs at 3.67 Å and half at 3.87 Å", "energy_meV_per_magnetic_atom": 53}]}, "ground_state": {"method": "r²SCAN", "program": "dft", "energy_above_hull_meV_per_atom": 31}, "notes_on_the_results": {"notes": ["By their coarse meshes of k-points, the list's energies can be several meV off.", "The polarisation is averaged over about 0.1 eV, and is negative since it favours the minority spin.", "This is the lowest state found from ten collinear starts. The list's distances and energies, per Mn or Ni atom, are from rougher runs with fewer k-points, on the structure relaxed from parallel spins. With the two compared states relaxed and with the full k-points, the best other state of short period (spins opposed in none of the pairs at 3.67 Å and half at 3.87 Å) lies 43 meV per Mn or Ni atom higher. An order that turns over less often, as with two layers up and two down, or unevenly, as with one spin in four, lies closer to parallel spins, at +32 meV per Mn or Ni atom in the rougher runs, but isn't counted as the best other state. The list leaves out further states, from +51 up."]}}